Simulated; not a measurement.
{"formula": "Y2PdAs2", "space_group": "P6_3mc", "property": "optical response and colour of a metal", "method": {"name": "r²SCAN", "program": "dft", "known_error": "In our tests on 21 metals, its reflectance near 633 nm missed the measured one by 4 percentage points in the median, but by 19 to 28 in copper, TiN and AuAl₂, and in an earlier test by 38 in VN."}, "notes": ["The spectrum is that of independent particles, without local fields or spin–orbit coupling. The free electrons' damping isn't calculated, but taken as 0.1 eV. The transitions between bands are smeared by 0.1 eV, and their lifetimes, which would smooth peaks and dips, are left out.", "A reflectance is a flat surface's at normal incidence, and the colour is that of its mirror reflection in daylight. They and ε are means over polarisations. The film is free-standing and has that mean ε, and the sunlight is AM1.5G. The sphere is far smaller than the wavelength, and a value for a range is a mean over photon energy."], "caution": "Some of these results are doubtful; see the notes after them.", "structure": {"cell": {"a": 4.258, "c": 14.017}, "sites": [["Y", "2b", "1/3", "2/3", 0], ["Y", "2b", "1/3", "2/3", 0.2677], ["Pd", "2a", 0, 0, 0.1213], ["As", "2a", 0, 0, 0.3874], ["As", "2b", "1/3", "2/3", 0.6436]], "relaxed_in": "r²SCAN", "starting_structure": "a calculated one, made by putting other elements into a structure from the Materials Project or the Crystallography Open Database and relaxing it with the learned potential PET-OMat"}, "values": {"unscreened_plasma_energy_of_free_electrons_eV": null, "polarisation_of_plasmon_and_onset": "none, as they are those of the mean ε", "lowest_plasmon_eV": null, "interband_onset_eV": null, "reflectance_percent": {"450 nm": 40, "550 nm": 41, "633 nm": 49, "650 nm": 50}, "permittivity_at_633_nm": {"ε1": 4.2, "ε2": 17}, "interband_ε2": {"0.5 eV": 0.16, "0.75 eV": 0.85, "1 eV": 6.3, "1.25 eV": 14, "1.5 eV": 22, "2 eV": 16, "3 eV": 12, "5 eV": 9.3}, "colour_CIELAB": {"L*": 71, "a*": 6, "b*": 4, "C*": 7}, "sunlight_absorbed_by_an_opaque_piece_percent": 55, "daylight_through_a_10_nm_film_percent": 35, "width_of_hyperbolic_range_eV": 0.0, "absorption_of_a_small_sphere_in_water_um2_per_um3": {"400 to 700 nm": 15, "700 to 1350 nm": 2.5}, "mean_interband_ε2_from_800_to_2500_nm": 8.5}, "ground_state": {"method": "r²SCAN", "program": "dft", "energy_above_hull_meV_per_atom": 23, "magnetic_order": "none"}, "notes_on_the_results": {"notes": ["In this method it is a semimetal, whose few free carriers depend on how the Fermi level is smeared. Their plasma energy comes out about 1.4 eV (1.5 across c and 1.1 along c), which is too rough to count as a value, and the plasmon gets none either.", "Up to 8 eV, the mean ε₂ of the transitions between bands has a local peak of 25 at 1.6 eV. It is already over 1 at 0.3 eV, the lowest energy that is looked at, so no onset is given. But it falls under 1 higher up. Counting only energies below 5 eV, it stays there longest from 0.40 eV, and that stretch ends at 0.77 eV.", "At 633 nm, by axis, ε is 8.7 + 16i across c and −4.9 + 18i along c. Depending on the polarisation, it reflects 45% across c and 58% along c, a contrast of 13 points.", "The absorption of a small sphere of it in water has no strong, clear peak between 0.5 and 5 eV, but rises to 42 μm² per μm³ by 5 eV. The sphere's plasmon needs ε₁ near −3.5 and a small ε₂.", "From 1.68 eV to 2.38 eV, ε₁ is negative for one polarisation and positive for another, and that is the widest of several such stretches. But to count as hyperbolic it has to be larger in size than ε₂ in both, and no such range is 0.05 eV wide. Within that stretch it comes nearest at 2.04 eV, where ε is 7.5 + 15i across c and −4.6 + 15i along c."]}, "run_times": {"this_property": ["r²SCAN single point with independent-particle optics (10 atoms, 300 k-points, 164 bands, k·p interpolation between the k-points): 2.0 min on 4 vCPUs (AMD EPYC)."]}}